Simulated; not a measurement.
{"formula": "Ca3Ga3Si", "space_group": "C2/m", "property": "plasma frequency and Fermi velocity", "method": {"name": "r²SCAN", "program": "The DFT code and BoltzTraP2 26.3.1", "known_error": "In our tests on 28 metals, its plasma frequencies missed the measured ones by 13% in the median and were mostly too high, most of all in the magnets Fe and FeSn, at 1.7 and 2.6 times the measured."}, "notes": ["BoltzTraP2 interpolated the bands from 1573 irreducible k-points. The sums over the Fermi surface are at 300 K, without spin–orbit coupling. The plasma frequency is Drude's, unscreened. All electrons are taken to have one mean free path λ, which isn't calculated. Correlations that make electrons heavier are left out."], "values": {"plasma_frequency_eV": 2.6, "rms_fermi_velocity_1e5_m_per_s": 3.37, "resistivity_times_mean_free_path_1e-16_ohm_m2": 27.7, "lowest_plasma_frequency_eV": 1.57, "highest_plasma_frequency_eV": 3.82, "resistivity_times_mean_free_path_along_best_axis_1e-16_ohm_m2": 14.6, "resistivity_times_mean_free_path_along_worst_axis_1e-16_ohm_m2": 54.4}, "structure": {"cell": {"a": 11.218, "b": 4.209, "c": 14.694, "beta": 108.42}, "sites": [["Ca", "4i", 0.0115, 0, 0.3831], ["Ca", "4i", 0.1122, 0, 0.9239], ["Ca", "4i", 0.2372, 0, 0.2304], ["Ga", "4i", 0.3364, 0, 0.4602], ["Ga", "4i", 0.3993, 0, 0.9229], ["Ga", "4i", 0.4755, 0, 0.7692], ["Si", "4i", 0.2824, 0, 0.6194]], "relaxed_in": "r²SCAN", "starting_structure": "a calculated one from the Alexandria database"}, "ground_state": {"method": "r²SCAN", "program": "dft", "energy_above_hull_meV_per_atom": 99, "magnetic_order": "none"}, "notes_on_the_results": {"notes": ["The plasma frequency is 3.82 eV along b, 1.82 at 2° from a and 1.57 at 2° from the normal to the ab plane, with a root mean square of 2.60. On their own k-mesh, these sums have 0.54 states per eV and atom at the Fermi level.", "The resistivity times λ is 14.6 × 10⁻¹⁶ Ω m² along b, 47.3 at 7° from a and 54.4 at 7° from the normal to the ab plane, with a harmonic mean of 27.7."]}, "run_times": {"this_property": ["r²SCAN single point with band energies, 7 runs (14 atoms, 144 k-points): from 15 s (bands at 82 k-points) to 83 s (bands at 1,573 k-points) on 16 vCPUs (AMD EPYC), summing to 4.4 min.", "BoltzTraP2, band interpolation and Boltzmann transport, 4 runs (14 atoms): from 3 s (9 bands, 481 irreducible k-points) to 11 s (9 bands, 1,573 irreducible k-points) on 4 vCPUs (Intel Xeon), summing to 22 s.", "Together these used 72 vCPU-minutes."]}}